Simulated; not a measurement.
{"formula": "Ba2InNbO6", "space_group": "Fm-3m", "property": "point defect", "of": {"defect": "Ti on Nb's site"}, "method": {"name": "r²SCAN supercell at one k-point, searched from several starting structures in PBEsol, relaxed in VASP, given its energies by single points in our DFT code, corrected for its size, and set against HSE06's band edges", "program": "VASP 6.6.1 for the supercells' structures, with our DFT code for their energies, our DFT code for the band edges and the permittivity, and pydefect 0.10.1 for the correction", "known_error": "Twenty-four acceptors' levels were 0.26 eV from measured ones on average, and mostly too deep, and localised holes were up to 0.8 eV too deep; formation energies were 0.5 eV off for Schottky and Frenkel pairs, nearly all in halides, and a like calculation of neutral oxygen vacancies was 0.8 eV off. All those tests but the oxygen vacancies' had VASP's energies for the supercells, and not our DFT code's. The cells weren't relaxed again in our DFT code, which would usually change the energies only slightly. A capture's relaxation and emission peak are more sensitive to that."}, "notes": ["Where Ti has a partly filled d or f shell, its levels are less sure, since r²SCAN misplaces such a shell.", "The remaining notes are on the crystal's structure and ground state.", "In a wide-gap oxide of Ti, V, Nb, Ta, Mo or W, the gap in r²SCAN is typically 0 to 15% below the measured edge of absorption, by our tests."], "caution": "Some of these results are doubtful; see the notes after them.", "values": {"host_band_gap_eV": 5.12, "stable_charges": [1, 0, -1], "further_charges_may_be_stable": true, "transition_levels": [{"charges": "+1/0", "above_valence_band_eV": 0.9, "below_conduction_band_eV": 4.22}, {"charges": "0/-1", "above_valence_band_eV": 0.94, "below_conduction_band_eV": 4.18, "kind": "hole localised at the defect"}], "formation_energy_with_fermi_level_at_valence_band_top_eV": {"+1": null, "0": 0.97, "-1": 1.91}, "formation_energy_with_fermi_level_in_mid_gap_eV": -0.65, "growth_for_these_energies": {"favours_the_defect": "most", "chemical_potentials_from_elements_at_0_K_eV": {"Ti": -8.88, "Nb": -9.75}, "in_equilibrium_with": ["O₂ gas at 1000 K and 1 bar", "solid In₂O₃ from the Materials Project", "solid Ba₂TiO₄ from the Materials Project"]}, "unpaired_electrons": {"+1": null, "0": 1, "-1": 0}, "capture_of_a_carrier": {"charge_before": 0, "captures": "electron", "zero_phonon_line_eV": 4.18, "relaxation_energy_eV": 0.93, "mean_phonon_energy_meV": 52, "huang_rhys_factor": 17.7, "classical_barrier_to_nonradiative_capture_eV": 2.85, "emission_peak_if_radiative_eV": 3.25, "emission_width_at_300_K_eV": 0.59}}, "structure": {"cell": {"a": 8.307}, "sites": [["Ba", "8c", 0.25, 0.25, 0.25], ["In", "4a", 0, 0, 0], ["Nb", "4b", 0.5, 0.5, 0.5], ["O", "24e", 0.2603, 0, 0]], "relaxed_in": "r²SCAN", "starting_structure": "a calculated one from the Materials Project"}, "ground_state": {"method": "r²SCAN", "program": "our DFT code", "energy_above_hull_meV_per_atom": 0, "magnetic_order": "none"}, "notes_on_the_results": {"notes": ["Charges from +3 to −1 were calculated, in a supercell of 60 atoms whose images lie 10.2 Å apart. There, at one mean-value k-point, away from Γ, VASP relaxed 16 defect structures with PBEsol, and then, with r²SCAN, the best at each charge that the defect held. A relaxation stops, often at its first step in the second functional, once it is predicted to gain under 4 meV more in the first or 8 meV in the second, and that gain is counted. One that runs out of steps may have up to 50 meV left. The size correction (after Kumagai and Oba) uses a static permittivity of 29.", "Aligned by the mean electrostatic potential, HSE06's valence-band top lies 0.76 eV below r²SCAN's, and its conduction-band bottom 0.37 eV above r²SCAN's, whose gap is 4.00 eV with the supercell's settings. Unless it is said below, a deep level stays put while those edges move, so its depth changes by that edge's shift.", "The formation energies and levels are from single points in our DFT code with r²SCAN, at the same k-point, on the structures that VASP relaxed: the perfect cell's and the defect's at charges of +2, +1, 0 and −1, and also as the trapped hole distorts it. The elements' energies are our DFT code's too, as the chemical potentials are. The structures, the spins, the orbitals that decide which states count and the relaxation that follows a capture are VASP's. So are r²SCAN's own gap and band edges above, and the energy by which the perfect crystal traps a carrier, which therefore compares only roughly with the energies here. Any other structure's energy is VASP's, plus the two codes' difference at the nearest of those charges.", "At the level (0/−1) the hole is localised on a single O (one with 4 Ba, 1 In and 1 Ti neighbours). Its energy is taken from the orbital that it empties, in the distorted cell with that orbital filled, since r²SCAN would spread it out, and moves with the valence-band top from r²SCAN to HSE06.", "At a charge of −1, it has 6 O at 1.98 Å, where Nb had 6 O at 1.99 Å. At a charge of +1, it has 6 O at 1.84 to 2.06 Å, where Nb had 6 O at 1.99 Å, and lies 0.3 Å off the site, and two O have formed a bond of 1.54 Å. At a charge of +2, with one unpaired electron and 34% of the atoms' spin on two O, it has 6 O at 1.82 to 2.04 Å, where Nb had 6 O at 1.99 Å, and lies 0.3 Å off the site, and two O have formed a bond of 1.50 Å. At a charge of 0 the defect has the localised hole. 64% of its orbital is on one O, with 20% in all on two more O nearby. The first O's bond to Ti, of 1.98 Å, lengthens by 0.12 Å, its bond to In, of 2.16 Å, lengthens by 0.05 Å, and its 4 bonds to Ba, of 2.87 Å, lengthen by between 0.04 and 0.08 Å.", "At a charge of 0 the defect can capture an electron from the conduction-band bottom, which frees 4.18 eV. The atoms then move, by 2.5 amu^½ Å in mass-weighted distance, and give 0.93 eV to phonons, so the emission peaks at 3.25 eV. Of that relaxation, 0.37 eV is the correction for the cell's size, mostly for the ions' polarisation beyond it. The motion and its forces are only those within the cell. By the forces that set off that motion, the phonons' mean energy is 52 meV, and so the Huang–Rhys factor is 18. That makes the band 0.52 eV wide at half its height in the cold, and 0.59 eV at 300 K. The two states' parabolas cross 2.9 eV up, which is the classical barrier to capture without light. Any error in HSE06's gap passes into these energies. Stiff modes rule the phonons' mean energy, so the Huang–Rhys factor is a lower bound. This isn't the light of a transition within Ti's own d or f shells, which wasn't calculated. The electron is taken from its band's edge, though by this method it first traps itself in this crystal, by 0.55 eV, which would lower the zero-phonon line by as much. In our tests in GaN, this method's emission peaks were 0.15 to 0.9 eV too low.", "At a charge of +2 the last hole lies on the host, is repelled by the defect, and is bound by less than the valence-band top moves from r²SCAN to HSE06, so that charge isn't counted. By this method a hole also traps itself in the perfect crystal, by 0.41 eV, so no more than the rest of its depth binds it to the defect. Whether a charge more positive than +1 is stable isn't known, since that turns on an energy that this method can't give.", "O₂ is taken as no richer than at 1000 K and 1 bar, and all else is at 0 K. With the Fermi level less than 3.21 eV below the conduction-band bottom its energy is below zero, so it would form until it had pushed the Fermi level back.", "The charge 0 is stable by only 0.02 eV, which is within this method's error, so it may not be stable at all. This Ti has no valence electron left to give once the defect's charge is −1, so at +1 the further holes are on the host's atoms. Only the nearest neighbours are listed, so longer bonds may be left out. In such a compound of Nb, HSE06's gap may be too wide as well as too narrow, and the levels' depths err with it. The edges' error also passes into the formation energies of charged states, and of those with a shallow or localised carrier.", "With two or more holes, this defect may have a lower structure than the search found, since two O atoms can then bond, and not every pair was tried. So the values that this is likeliest to change aren't given, and the others are for the structures that were found."]}, "run_times": {"this_property": ["Our DFT code, r²SCAN single point, 7 runs: from 7 s (10 atoms, 4×4×4 k-mesh) to 89 s (60 atoms, 1 k-point, spin-polarised, charged cell) on 4 vCPUs, summing to 6.0 min.", "Our DFT code, HSE06 single point (10 atoms, 4×4×4 k-mesh): 28 s on 16 vCPUs (AMD EPYC).", "Our DFT code, r²SCAN single point with band energies, 2 runs (10 atoms, 5×5×5 k-mesh): 13 s (bands at 4 k-points) and 13 s (bands at 16 k-points) on 4 vCPUs.", "Our DFT code, r²SCAN DFPT Γ-point phonons, permittivity and Born charges with their ground state (10 atoms, 4×4×4 k-mesh, further k-points of its own for the field's response): 39 s on 4 vCPUs (AMD EPYC).", "pydefect, finite-size charge corrections, 24 runs: 2 to 4 s each on 4 vCPUs (AMD EPYC), summing to 51 s.", "Its runs, timed or not, include those on the perfect crystal, and any on an element, but not those behind its hull of competing phases."]}}